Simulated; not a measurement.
{"subject": "A step of wet etching: the Si–N bond of Si(NH₂)₃–NH₂, attacked in water by H₃O⁺ (hydrolysis), with 4 further water molecules", "context": "The cluster is a free molecule that stands for one site of silicon nitride, with no lattice to hold it. The etchant is met in acid baths. Clusters and etchants are crossed systematically, so this needn't be a workable etch, and one step's rate isn't a film's etch rate.", "cluster_smiles": "N[Si:1](N)(N)[NH2:2]", "etchant_smiles": "[OH3+:3]", "numbered_atoms": "1 is the centre, 2 leaves it, and 3 or an atom like it attacks. Protons on N, O, S and halogens are free to move, so the names are of the starting forms.", "total_charge": 1, "method": {"search": "A learned potential (OrbMol-v2), with a correction for the solvent that we fitted to DFT, searched at random for the complexes, intermediates and saddles, with protons passing directly or by way of the other molecules. It kept only paths on which the named etchant breaks the named bond, though a water may bind the centre too, and which leave the cluster's other bonds whole. So an attack by another of the molecules, on another bond or on a capping group may be faster. Most of that search ran on a quicker network that we taught to copy the potential, which then refined the lowest. All structures are closed shells, so no path by way of radicals, or of the solid's own electrons and holes, was searched.", "structures_and_vibrations": "B3LYP-D4 in PySCF, in a C-PCM continuum of water with SMD's radii (but at least 2 Å for metals), then converged the lowest candidates, followed each saddle downhill to both its ends by relaxations in short steps, and gave the vibrations, by differences of its forces. Its basis is def2-SVP on H to F, and def2-TZVP on heavier atoms without the main groups' f functions, with diffuse functions on N, chalcogens and halogens. Every structure, vibration and energy here is from DFT or beyond. ", "energies": "Final energies are single points by PySCF, in the def2-TZVPD basis with density fitting, in SMD's continuum of water at 25 °C, with SMD18's radii for Br and I and at least 2 Å for each metal. Elements past Kr have def2's scalar-relativistic core potentials, and there is no other relativity, no spin–orbit coupling and no counterpoise correction. The second continuum is C-PCM, with 1.2 times the van der Waals radii (1.32 Å for H, and at least 2.4 Å for metals) and no surface tensions. The values in a vacuum are on the same structures. There most ions with two or more negative charges don't bind their last electrons, which only the basis holds in. CCSD(T) is a composite estimate of its basis limit in a vacuum, with ωB97M-V's solvation energy added: Hartree–Fock in quadruple zeta, MP2's correlation extrapolated from triple and quadruple zeta (both by PySCF), and Psi4's DLPNO-CCSD(T) less its local MP2 in triple zeta, with its normal cut-offs, but for a tight one on pairs and looser ones on triples. The bases are jun-cc-pV(n+d)Z for H, B to F and Al to Cl, cc-pwCVnZ for the d block, and aug-cc-pwCVnZ less its highest diffuse shell for the heavier p block, with core potentials from Cu on. The d block's outer cores and the heavier p block's d shells are correlated, and other cores are frozen. On 14 small reactions of ours, the local approximation was 0.014 eV (0.6% of their mean size) from canonical CCSD(T) on average, and at most 0.04 eV (3%), and bound every complex a little too weakly.", "charges_and_bond_orders": "Charges, Wiberg's bond orders (both in intrinsic atomic orbitals) and frontier levels are ωB97M-V's in SMD. Atoms are numbered by their lines in that point's own structure, and angles are in degrees.", "free_energies": "A free energy adds to each method's energy the zero-point and thermal terms of a rigid rotor and harmonic oscillator, with Grimme's free-rotor entropy for soft modes, at 1 mol/L. Each state is the lowest arrangement that was found for it, with no symmetry number or entropy of conformers, so values are for one bond. Changes of conformer and of hydrogen bonds, the moves of protons away from an intermediate's centre or within the reactants' and products' complexes, and a metal's uptake of water are all taken to be fast.", "barriers_and_rates": "The barrier is the largest rise in free energy along the path, from the separate reactants, their complex, or any intermediate that is reached before that rise's top. B3LYP-D4, with estimated thermal terms, judges which minima off the path are so reached. But where such a minimum seemed deep enough to raise the barrier, and its way in lay within about 30 kJ/mol of that top, ωB97M-V at 25 °C settles it for all methods. Every method's barrier is along the path that is lowest by ωB97M-V, which needn't be its own lowest. Rates are Eyring's, with no tunnelling or recrossing. The continuum is that of pure water at 25 °C at every temperature, which is a rough stand-in for a hot or concentrated bath, and its own entropy is counted in the energy. Bringing molecules together costs a gas's entropy here, so a barrier from the separate reactants probably grows too fast with temperature, by roughly 15 kJ/mol in 100 K, and these rates give no reliable activation energy."}, "known_errors": "These calculations missed their check against measurements, in every method. On 31 measured rates of molecules in water, ωB97M-V's barriers are 13 kJ/mol (17%) off on average, which is over a hundredfold in rate. It orders 49 of 53 clearly different pairs of molecules' rates rightly, but its differences are about as far off as the measured ones are large. Against 19 etch rates of Si, Ge and their compounds, each taken as one site's barrier, it's 27 kJ/mol (30%) off, and orders only 16 of 21 clear pairs rightly, so it doesn't predict selectivities. Its 22 activation energies are 30 kJ/mol (51%) too low on average. No molecule tested an oxidation, fluoride's attack on Si, or any bond of Si or Ge but Si–O, and nothing tested HfO₂, ZrO₂, a low-k film or any III–V compound but AlN. For Si–N bonds, ωB97M-V's barriers are 38 kJ/mol (40%) too low on average against six etch rates of silicon nitride, and they wrongly make it faster than silica in dilute HF. Water's own path also runs in such a bath, so a barrier above water's doesn't mean that this etchant slows the step. In our own tests, three new searches in place of the one, with an earlier and less thorough way of following them up, moved 102 barriers by 4 kJ/mol (6%) on average, 13 of them by over 10, and by at most 26. Converging and vibrating the structures again in a triple-zeta basis on every atom moved 21 smaller cases' barriers by 1.2 kJ/mol (1.4%) on average, and by at most 4. The forces leave out the grid's response. Adding it, on a finer grid, moved 34 structures' free energies by 0.3 kJ/mol on average (0.4% of a typical barrier), and by at most 3.", "separate_reactants": {"about": "The zero of every level is the cluster alone at 1 mol/L, and the etchant together with its waters at 1 mol/L, each in the continuum.", "cluster": {"centre": "Si2", "centre's_charge": 1.73, "centre's_neighbours": [{"atoms": "Si2–N5", "group": "NH₂, which leaves", "length_ang": 1.724, "bond_order": 0.8, "charge": -1.06, "hydrogen_bonds_accepted": 0}, {"atoms": "Si2–N1", "group": "NH₂", "length_ang": 1.724, "bond_order": 0.8, "charge": -1.06, "hydrogen_bonds_accepted": 0, "angle_from_the_leaving_atom": 103}, {"atoms": "Si2–N3", "group": "NH₂", "length_ang": 1.724, "bond_order": 0.8, "charge": -1.06, "hydrogen_bonds_accepted": 0, "angle_from_the_leaving_atom": 103}, {"atoms": "Si2–N4", "group": "NH₂", "length_ang": 1.724, "bond_order": 0.8, "charge": -1.06, "hydrogen_bonds_accepted": 0, "angle_from_the_leaving_atom": 123}], "highest_filled_eV": -9.204, "lowest_empty_eV": 0.841}, "etchant_with_its_waters": {"molecules": "H₃O⁺ + 4 H₂O", "highest_filled_eV": -11.973}}, "mechanism": "associative: the centre takes a new group, and the bond breaks afterwards", "lowest_path_found": [{"point": "the reactants' complex", "molecules": "SiH₉N₄⁺ + 5 H₂O", "free_energy_at_25_C_kJ_per_mol": {"ωB97M-V": -29.0, "PBE0-D3(BJ)": -36.1, "r²SCAN-D4": -32.6, "LC-ωPBE-D3(BJ)": -31.5, "ωB97M-V in C-PCM": -34.1}, "energy_without_thermal_terms_by_ωB97M-V_kJ_per_mol": -92.7, "centre": "Si2", "centre's_charge": 1.78, "centre's_neighbours": [{"atoms": "Si2–N5", "group": "NH₃, which leaves", "length_ang": 1.836, "bond_order": 0.56, "charge": -0.81, "hydrogen_bonds_accepted": 0}, {"atoms": "Si2–N1", "group": "NH₂", "length_ang": 1.684, "bond_order": 0.9, "charge": -1.04, "hydrogen_bonds_accepted": 0, "angle_from_the_leaving_atom": 114}, {"atoms": "Si2–N3", "group": "NH₂", "length_ang": 1.721, "bond_order": 0.79, "charge": -1.02, "hydrogen_bonds_accepted": 1, "angle_from_the_leaving_atom": 100}, {"atoms": "Si2–N4", "group": "NH₂", "length_ang": 1.696, "bond_order": 0.87, "charge": -1.05, "hydrogen_bonds_accepted": 0, "angle_from_the_leaving_atom": 102}]}, {"point": "saddle 1", "what": "Between the two ends of its descents, Si2–O9 forms.", "unstable_mode_per_cm": "66i", "that_mode_mostly_changes": ["Si2–O9"], "free_energy_at_25_C_kJ_per_mol": {"ωB97M-V": -9.6, "PBE0-D3(BJ)": -13.0, "r²SCAN-D4": -13.3, "LC-ωPBE-D3(BJ)": -10.7, "ωB97M-V in C-PCM": -10.0}, "energy_without_thermal_terms_by_ωB97M-V_kJ_per_mol": -79.6, "centre": "Si2", "centre's_charge": 1.75, "centre's_neighbours": [{"atoms": "Si2–N5", "group": "NH₂, which leaves", "length_ang": 1.702, "bond_order": 0.86, "charge": -1.04, "hydrogen_bonds_accepted": 0}, {"atoms": "Si2–N1", "group": "NH₃", "length_ang": 1.862, "bond_order": 0.56, "charge": -0.78, "hydrogen_bonds_accepted": 0, "angle_from_the_leaving_atom": 99}, {"atoms": "Si2–N3", "group": "NH₂", "length_ang": 1.725, "bond_order": 0.8, "charge": -1.01, "hydrogen_bonds_accepted": 1, "angle_from_the_leaving_atom": 124}, {"atoms": "Si2–N4", "group": "NH₂", "length_ang": 1.729, "bond_order": 0.79, "charge": -1.01, "hydrogen_bonds_accepted": 1, "angle_from_the_leaving_atom": 117}, {"atoms": "Si2–O9", "group": "OH₂", "length_ang": 2.601, "bond_order": 0.12, "charge": -0.78, "hydrogen_bonds_accepted": 0, "angle_from_the_leaving_atom": 82}]}, {"point": "intermediate 1", "what": "an adduct", "molecules": "SiH₁₁N₄O⁺ + 4 H₂O", "free_energy_at_25_C_kJ_per_mol": {"ωB97M-V": -29.3, "PBE0-D3(BJ)": -34.0, "r²SCAN-D4": -36.4, "LC-ωPBE-D3(BJ)": -34.5, "ωB97M-V in C-PCM": -28.4}, "energy_without_thermal_terms_by_ωB97M-V_kJ_per_mol": -101.8, "centre": "Si2", "centre's_charge": 1.72, "centre's_neighbours": [{"atoms": "Si2–N5", "group": "NH₂, which leaves", "length_ang": 1.717, "bond_order": 0.83, "charge": -1.04, "hydrogen_bonds_accepted": 0}, {"atoms": "Si2–N1", "group": "NH₃", "length_ang": 1.982, "bond_order": 0.44, "charge": -0.76, "hydrogen_bonds_accepted": 0, "angle_from_the_leaving_atom": 91}, {"atoms": "Si2–N3", "group": "NH₂", "length_ang": 1.75, "bond_order": 0.75, "charge": -1.01, "hydrogen_bonds_accepted": 1, "angle_from_the_leaving_atom": 123}, {"atoms": "Si2–N4", "group": "NH₂", "length_ang": 1.756, "bond_order": 0.74, "charge": -1.01, "hydrogen_bonds_accepted": 1, "angle_from_the_leaving_atom": 121}, {"atoms": "Si2–O9", "group": "OH₂", "length_ang": 1.89, "bond_order": 0.42, "charge": -0.72, "hydrogen_bonds_accepted": 0, "angle_from_the_leaving_atom": 90}], "imaginary_modes_counted_as_real_per_cm": ["102i"]}, {"point": "saddle 2", "what": "Between the two ends of its descents, H29 moves from O9 to O10.", "unstable_mode_per_cm": "575i", "that_mode_mostly_changes": ["O9–H29", "O10–H29"], "free_energy_at_25_C_kJ_per_mol": {"ωB97M-V": -20.2, "PBE0-D3(BJ)": -31.0, "r²SCAN-D4": -36.9, "LC-ωPBE-D3(BJ)": -26.6, "ωB97M-V in C-PCM": -21.6}, "energy_without_thermal_terms_by_ωB97M-V_kJ_per_mol": -93.4, "note": "By ωB97M-V, with the thermal terms, it lies under a neighbouring minimum, and so is no barrier from that side.", "centre": "Si2", "centre's_charge": 1.73, "centre's_neighbours": [{"atoms": "Si2–N5", "group": "NH₂, which leaves", "length_ang": 1.722, "bond_order": 0.82, "charge": -1.04, "hydrogen_bonds_accepted": 0}, {"atoms": "Si2–N1", "group": "NH₃", "length_ang": 2.015, "bond_order": 0.41, "charge": -0.77, "hydrogen_bonds_accepted": 0, "angle_from_the_leaving_atom": 90}, {"atoms": "Si2–N3", "group": "NH₂", "length_ang": 1.757, "bond_order": 0.73, "charge": -1.01, "hydrogen_bonds_accepted": 1, "angle_from_the_leaving_atom": 123}, {"atoms": "Si2–N4", "group": "NH₂", "length_ang": 1.763, "bond_order": 0.72, "charge": -1.0, "hydrogen_bonds_accepted": 1, "angle_from_the_leaving_atom": 120}, {"atoms": "Si2–O9", "group": "OH", "length_ang": 1.83, "bond_order": 0.48, "charge": -0.79, "hydrogen_bonds_accepted": 1, "angle_from_the_leaving_atom": 92}], "other_changing_bonds": [{"atoms": "O9–H29", "length_ang": 1.234, "bond_order": 0.4}, {"atoms": "O10–H29", "length_ang": 1.188, "bond_order": 0.44}]}, {"point": "intermediate 2", "what": "an adduct", "molecules": "SiH₁₀N₄O + H₃O⁺ + 3 H₂O", "free_energy_at_25_C_kJ_per_mol": {"ωB97M-V": -13.6, "PBE0-D3(BJ)": -24.7, "r²SCAN-D4": -30.6, "LC-ωPBE-D3(BJ)": -18.9, "ωB97M-V in C-PCM": -14.6}, "energy_without_thermal_terms_by_ωB97M-V_kJ_per_mol": -93.5, "note": "It's the same molecule as intermediate 5, but for its conformer and any protons away from the centre, with a like group named as the one that leaves. So no saddle need be crossed between them.", "centre": "Si2", "centre's_charge": 1.73, "centre's_neighbours": [{"atoms": "Si2–N5", "group": "NH₂, which leaves", "length_ang": 1.725, "bond_order": 0.82, "charge": -1.04, "hydrogen_bonds_accepted": 0}, {"atoms": "Si2–N1", "group": "NH₃", "length_ang": 2.05, "bond_order": 0.39, "charge": -0.77, "hydrogen_bonds_accepted": 0, "angle_from_the_leaving_atom": 88}, {"atoms": "Si2–N3", "group": "NH₂", "length_ang": 1.764, "bond_order": 0.72, "charge": -1.0, "hydrogen_bonds_accepted": 1, "angle_from_the_leaving_atom": 123}, {"atoms": "Si2–N4", "group": "NH₂", "length_ang": 1.768, "bond_order": 0.71, "charge": -1.0, "hydrogen_bonds_accepted": 1, "angle_from_the_leaving_atom": 120}, {"atoms": "Si2–O9", "group": "OH", "length_ang": 1.785, "bond_order": 0.53, "charge": -0.86, "hydrogen_bonds_accepted": 1, "angle_from_the_leaving_atom": 94}]}, {"point": "saddle 3", "what": "Between the two ends of its descents, H19 moves from O6 to N3 and H28 moves from O10 to O6.", "unstable_mode_per_cm": "721i", "that_mode_mostly_changes": ["O6–H28", "O10–H28"], "free_energy_at_25_C_kJ_per_mol": {"ωB97M-V": -14.2, "PBE0-D3(BJ)": -27.8, "r²SCAN-D4": -35.2, "LC-ωPBE-D3(BJ)": -21.1, "ωB97M-V in C-PCM": -16.7}, "energy_without_thermal_terms_by_ωB97M-V_kJ_per_mol": -87.4, "note": "By ωB97M-V, with the thermal terms, it lies under a neighbouring minimum, and so is no barrier from that side.", "centre": "Si2", "centre's_charge": 1.73, "centre's_neighbours": [{"atoms": "Si2–N5", "group": "NH₂, which leaves", "length_ang": 1.724, "bond_order": 0.82, "charge": -1.04, "hydrogen_bonds_accepted": 0}, {"atoms": "Si2–N1", "group": "NH₃", "length_ang": 2.064, "bond_order": 0.38, "charge": -0.77, "hydrogen_bonds_accepted": 0, "angle_from_the_leaving_atom": 88}, {"atoms": "Si2–N3", "group": "NH₂", "length_ang": 1.776, "bond_order": 0.69, "charge": -0.98, "hydrogen_bonds_accepted": 1, "angle_from_the_leaving_atom": 122}, {"atoms": "Si2–N4", "group": "NH₂", "length_ang": 1.768, "bond_order": 0.71, "charge": -1.0, "hydrogen_bonds_accepted": 1, "angle_from_the_leaving_atom": 121}, {"atoms": "Si2–O9", "group": "OH", "length_ang": 1.767, "bond_order": 0.56, "charge": -0.89, "hydrogen_bonds_accepted": 1, "angle_from_the_leaving_atom": 95}], "other_changing_bonds": [{"atoms": "N3–H19", "length_ang": 1.643, "bond_order": 0.19}, {"atoms": "O6–H19", "length_ang": 1.035, "bond_order": 0.66}, {"atoms": "O6–H28", "length_ang": 1.234, "bond_order": 0.4}, {"atoms": "O10–H28", "length_ang": 1.195, "bond_order": 0.44}]}, {"point": "intermediate 3", "what": "an adduct", "molecules": "SiH₁₁N₄O⁺ + 4 H₂O", "free_energy_at_25_C_kJ_per_mol": {"ωB97M-V": -94.1, "PBE0-D3(BJ)": -95.1, "r²SCAN-D4": -99.8, "LC-ωPBE-D3(BJ)": -97.3, "ωB97M-V in C-PCM": -96.1}, "energy_without_thermal_terms_by_ωB97M-V_kJ_per_mol": -172.3, "note": "It's the same molecule as intermediate 4, but for its conformer and any protons away from the centre, with a like group named as the one that leaves. So no saddle need be crossed between them.", "centre": "Si2", "centre's_charge": 1.74, "centre's_neighbours": [{"atoms": "Si2–N5", "group": "NH₂, which leaves", "length_ang": 1.714, "bond_order": 0.83, "charge": -1.04, "hydrogen_bonds_accepted": 0}, {"atoms": "Si2–N1", "group": "NH₃", "length_ang": 1.982, "bond_order": 0.44, "charge": -0.77, "hydrogen_bonds_accepted": 0, "angle_from_the_leaving_atom": 90}, {"atoms": "Si2–N3", "group": "NH₂", "length_ang": 1.759, "bond_order": 0.72, "charge": -1.0, "hydrogen_bonds_accepted": 1, "angle_from_the_leaving_atom": 123}, {"atoms": "Si2–N4", "group": "NH₃", "length_ang": 1.957, "bond_order": 0.45, "charge": -0.77, "hydrogen_bonds_accepted": 0, "angle_from_the_leaving_atom": 92}, {"atoms": "Si2–O9", "group": "OH", "length_ang": 1.664, "bond_order": 0.72, "charge": -0.94, "hydrogen_bonds_accepted": 0, "angle_from_the_leaving_atom": 121}]}, {"point": "intermediate 4", "what": "an adduct", "molecules": "SiH₁₁N₄O⁺ + 4 H₂O", "free_energy_at_25_C_kJ_per_mol": {"ωB97M-V": -94.8, "PBE0-D3(BJ)": -96.9, "r²SCAN-D4": -101.3, "LC-ωPBE-D3(BJ)": -99.1, "ωB97M-V in C-PCM": -95.4}, "energy_without_thermal_terms_by_ωB97M-V_kJ_per_mol": -177.1, "note": "It's the same molecule as intermediate 3, but for its conformer and any protons away from the centre, with a like group named as the one that leaves. So no saddle need be crossed between them.", "centre": "Si2", "centre's_charge": 1.74, "centre's_neighbours": [{"atoms": "Si2–N5", "group": "NH₃, which leaves", "length_ang": 1.968, "bond_order": 0.45, "charge": -0.77, "hydrogen_bonds_accepted": 0}, {"atoms": "Si2–N1", "group": "NH₃", "length_ang": 1.972, "bond_order": 0.44, "charge": -0.76, "hydrogen_bonds_accepted": 0, "angle_from_the_leaving_atom": 179}, {"atoms": "Si2–N3", "group": "NH₂", "length_ang": 1.749, "bond_order": 0.74, "charge": -1.01, "hydrogen_bonds_accepted": 1, "angle_from_the_leaving_atom": 90}, {"atoms": "Si2–N4", "group": "NH₂", "length_ang": 1.713, "bond_order": 0.84, "charge": -1.04, "hydrogen_bonds_accepted": 0, "angle_from_the_leaving_atom": 91}, {"atoms": "Si2–O7", "group": "OH", "length_ang": 1.673, "bond_order": 0.69, "charge": -0.9, "hydrogen_bonds_accepted": 1, "angle_from_the_leaving_atom": 92}]}, {"point": "saddle 4", "what": "Between the two ends of its descents, Si2–N5 breaks.", "unstable_mode_per_cm": "80i", "that_mode_mostly_changes": ["Si2–N5"], "free_energy_at_25_C_kJ_per_mol": {"ωB97M-V": -56.9, "PBE0-D3(BJ)": -57.2, "r²SCAN-D4": -59.5, "LC-ωPBE-D3(BJ)": -57.8, "ωB97M-V in C-PCM": -59.7}, "energy_without_thermal_terms_by_ωB97M-V_kJ_per_mol": -114.9, "centre": "Si2", "centre's_charge": 1.81, "centre's_neighbours": [{"atoms": "Si2–N5", "group": "NH₃, which leaves", "length_ang": 2.838, "bond_order": 0.1, "charge": -0.86, "hydrogen_bonds_accepted": 0}, {"atoms": "Si2–N1", "group": "NH₂", "length_ang": 1.685, "bond_order": 0.88, "charge": -1.04, "hydrogen_bonds_accepted": 0, "angle_from_the_leaving_atom": 77}, {"atoms": "Si2–N3", "group": "NH₃", "length_ang": 1.847, "bond_order": 0.53, "charge": -0.79, "hydrogen_bonds_accepted": 0, "angle_from_the_leaving_atom": 76}, {"atoms": "Si2–N4", "group": "NH₂", "length_ang": 1.719, "bond_order": 0.8, "charge": -1.01, "hydrogen_bonds_accepted": 1, "angle_from_the_leaving_atom": 76}, {"atoms": "Si2–O9", "group": "OH", "length_ang": 1.644, "bond_order": 0.76, "charge": -0.91, "hydrogen_bonds_accepted": 1, "angle_from_the_leaving_atom": 176}], "other_imaginary_modes_counted_as_real_per_cm": ["69i"]}, {"point": "the products' complex", "molecules": "SiH₁₀N₃O₂⁺ + NH₃ + 3 H₂O", "free_energy_at_25_C_kJ_per_mol": {"ωB97M-V": -132.2, "PBE0-D3(BJ)": -135.4, "r²SCAN-D4": -143.6, "LC-ωPBE-D3(BJ)": -136.9, "ωB97M-V in C-PCM": -134.7}, "energy_without_thermal_terms_by_ωB97M-V_kJ_per_mol": -214.2, "centre": "Si2", "centre's_charge": 1.79, "centre's_neighbours": [{"atoms": "Si2–N5", "group": "NH₃, which leaves", "length_ang": 3.884, "bond_order": 0, "charge": -0.82, "hydrogen_bonds_accepted": 1}, {"atoms": "Si2–N1", "group": "NH₃", "length_ang": 1.999, "bond_order": 0.43, "charge": -0.76, "hydrogen_bonds_accepted": 0}, {"atoms": "Si2–N3", "group": "NH₃", "length_ang": 1.933, "bond_order": 0.47, "charge": -0.77, "hydrogen_bonds_accepted": 0}, {"atoms": "Si2–N4", "group": "NH₂", "length_ang": 1.739, "bond_order": 0.76, "charge": -1.02, "hydrogen_bonds_accepted": 1}, {"atoms": "Si2–O6", "group": "OH", "length_ang": 1.669, "bond_order": 0.72, "charge": -0.91, "hydrogen_bonds_accepted": 0}, {"atoms": "Si2–O9", "group": "OH", "length_ang": 1.651, "bond_order": 0.74, "charge": -0.92, "hydrogen_bonds_accepted": 1}]}], "barrier": {"at_25_C_kJ_per_mol": {"ωB97M-V": 37.9, "PBE0-D3(BJ)": 39.7, "r²SCAN-D4": 41.9, "LC-ωPBE-D3(BJ)": 41.3, "ωB97M-V in C-PCM": 36.4}, "range_over_the_methods_kJ_per_mol": 5.5, "that_range_as_percent_of_ωB97M-V's_barrier": 15, "by_ωB97M-V_it_runs": "from intermediate 4 to saddle 4", "its_parts_by_ωB97M-V_kJ_per_mol": {"energy_in_a_vacuum": 66.7, "the_continuum": -4.5, "zero_point_energy": -16.3, "thermal_enthalpy": 5.1, "minus_T_times_entropy": -13.1}, "the_same_rise_by_the_structures'_B3LYP-D4_kJ_per_mol": 25.1}, "rates": [{"celsius": 25, "barrier_by_ωB97M-V_kJ_per_mol": 37.9, "log10_of_the_rate_per_second_with_1_mol_per_L_of_etchant": {"ωB97M-V": 6.2, "PBE0-D3(BJ)": 5.8, "r²SCAN-D4": 5.5, "LC-ωPBE-D3(BJ)": 5.6, "ωB97M-V in C-PCM": 6.4}}, {"celsius": 80, "barrier_by_ωB97M-V_kJ_per_mol": 36.1, "log10_of_the_rate_per_second_with_1_mol_per_L_of_etchant": {"ωB97M-V": 7.5, "PBE0-D3(BJ)": 7.3, "r²SCAN-D4": 6.9, "LC-ωPBE-D3(BJ)": 7.0, "ωB97M-V in C-PCM": 7.7}}, {"celsius": 160, "barrier_by_ωB97M-V_kJ_per_mol": 33.9, "log10_of_the_rate_per_second_with_1_mol_per_L_of_etchant": {"ωB97M-V": 8.9, "PBE0-D3(BJ)": 8.7, "r²SCAN-D4": 8.4, "LC-ωPBE-D3(BJ)": 8.5, "ωB97M-V in C-PCM": 9.0}}], "another_path": {"mechanism": "associative: the centre takes a new group, and the bond breaks afterwards", "points": ["the reactants' complex", "saddle 1", "intermediate 1", "saddle 2", "intermediate 2", {"point": "intermediate 5", "what": "an adduct", "molecules": "SiH₁₀N₄O + H₃O⁺ + 3 H₂O", "free_energy_at_25_C_kJ_per_mol": {"ωB97M-V": -9.7, "PBE0-D3(BJ)": -22.9, "r²SCAN-D4": -27.8, "LC-ωPBE-D3(BJ)": -16.7, "ωB97M-V in C-PCM": -10.9}, "energy_without_thermal_terms_by_ωB97M-V_kJ_per_mol": -86.7, "note": "It's the same molecule as intermediate 2, but for its conformer and any protons away from the centre, with a like group named as the one that leaves. So no saddle need be crossed between them.", "centre": "Si2", "centre's_charge": 1.73, "centre's_neighbours": [{"atoms": "Si2–N5", "group": "NH₃, which leaves", "length_ang": 2.075, "bond_order": 0.37, "charge": -0.77, "hydrogen_bonds_accepted": 0}, {"atoms": "Si2–N1", "group": "NH₂", "length_ang": 1.77, "bond_order": 0.71, "charge": -0.99, "hydrogen_bonds_accepted": 1, "angle_from_the_leaving_atom": 85}, {"atoms": "Si2–N3", "group": "NH₂", "length_ang": 1.773, "bond_order": 0.71, "charge": -0.99, "hydrogen_bonds_accepted": 1, "angle_from_the_leaving_atom": 86}, {"atoms": "Si2–N4", "group": "NH₂", "length_ang": 1.727, "bond_order": 0.81, "charge": -1.05, "hydrogen_bonds_accepted": 0, "angle_from_the_leaving_atom": 87}, {"atoms": "Si2–O8", "group": "OH", "length_ang": 1.757, "bond_order": 0.57, "charge": -0.89, "hydrogen_bonds_accepted": 1, "angle_from_the_leaving_atom": 176}]}, {"point": "saddle 5", "what": "Between the two ends of its descents, H19 moves from O6 to N1 and H25 moves from O8 to O6.", "unstable_mode_per_cm": "669i", "that_mode_mostly_changes": ["O6–H25", "O8–H25"], "free_energy_at_25_C_kJ_per_mol": {"ωB97M-V": -16.4, "PBE0-D3(BJ)": -28.9, "r²SCAN-D4": -35.4, "LC-ωPBE-D3(BJ)": -24.7, "ωB97M-V in C-PCM": -14.0}, "energy_without_thermal_terms_by_ωB97M-V_kJ_per_mol": -83.8, "note": "By ωB97M-V, with the thermal terms, it lies under a neighbouring minimum, and so is no barrier from that side.", "centre": "Si2", "centre's_charge": 1.73, "centre's_neighbours": [{"atoms": "Si2–N5", "group": "NH₃, which leaves", "length_ang": 2.061, "bond_order": 0.38, "charge": -0.77, "hydrogen_bonds_accepted": 0}, {"atoms": "Si2–N1", "group": "NH₂", "length_ang": 1.779, "bond_order": 0.69, "charge": -0.99, "hydrogen_bonds_accepted": 1, "angle_from_the_leaving_atom": 87}, {"atoms": "Si2–N3", "group": "NH₂", "length_ang": 1.765, "bond_order": 0.72, "charge": -1.0, "hydrogen_bonds_accepted": 1, "angle_from_the_leaving_atom": 86}, {"atoms": "Si2–N4", "group": "NH₂", "length_ang": 1.723, "bond_order": 0.82, "charge": -1.04, "hydrogen_bonds_accepted": 0, "angle_from_the_leaving_atom": 88}, {"atoms": "Si2–O7", "group": "OH", "length_ang": 1.769, "bond_order": 0.55, "charge": -0.88, "hydrogen_bonds_accepted": 1, "angle_from_the_leaving_atom": 177}], "other_changing_bonds": [{"atoms": "O6–H19", "length_ang": 1.03, "bond_order": 0.67}, {"atoms": "O6–H25", "length_ang": 1.244, "bond_order": 0.4}, {"atoms": "O8–H25", "length_ang": 1.185, "bond_order": 0.45}], "other_imaginary_modes_counted_as_real_per_cm": ["62i"]}, "intermediate 4", "saddle 4", "the products' complex"], "barrier_at_25_C_kJ_per_mol": {"ωB97M-V": 37.9, "PBE0-D3(BJ)": 39.7, "r²SCAN-D4": 41.9, "LC-ωPBE-D3(BJ)": 41.3, "ωB97M-V in C-PCM": 36.4}}, "net_reaction": {"about": "That bond's reaction with the neutral reagent, between separate molecules in the continuum with no explicit water, each at 1 mol/L but for water, which is pure. Against eight measured equilibria, ωB97M-V's net reactions are 28 kJ/mol (109%) too favourable for the four in which HF replaces a borate's OH, and 6 (47%) off on average for the rest.", "smiles": "N[Si](N)(N)N + O >> N + N[Si](N)(N)O", "free_energy_at_25_C_kJ_per_mol": {"ωB97M-V": -51.2, "PBE0-D3(BJ)": -48.8, "r²SCAN-D4": -53.6, "LC-ωPBE-D3(BJ)": -48.7, "CCSD(T)": -50.5, "ωB97M-V in C-PCM": -54.9}, "energy_without_thermal_terms_by_ωB97M-V_kJ_per_mol": -41.9}, "other_saddles_or_held_points": {"about": "These are the structures' own B3LYP-D4 energies, with no thermal terms, above the reactants' complex. None is on the paths above.", "list": [{"between": ["intermediate 3", "an adduct"], "is_a_saddle": true, "energy_kJ_per_mol": -18.0, "changing_bonds_ang": ["N–H 1.07", "O–H 1.18", "O–H 1.25"]}, {"between": ["the products' complex", "an adduct"], "is_a_saddle": true, "energy_kJ_per_mol": -17.1, "changing_bonds_ang": ["Si–N 2.89"]}, {"between": ["intermediate 3", "an adduct"], "is_a_saddle": true, "energy_kJ_per_mol": -12.3, "changing_bonds_ang": ["N–H 1.08", "O–H 1.63", "O–H 1.20", "O–H 1.23", "O–H 1.54", "O–H 1.03"]}, {"between": ["intermediate 3", "intermediate 1"], "is_a_saddle": true, "energy_kJ_per_mol": 24.6, "changing_bonds_ang": ["N–H 1.70", "O–H 1.02", "O–H 1.33", "O–H 1.44", "O–H 1.12", "O–H 1.06"]}, {"between": ["intermediate 4", "an adduct"], "is_a_saddle": true, "energy_kJ_per_mol": 28.8, "changing_bonds_ang": ["O–H 1.52", "O–H 1.04", "O–H 1.22", "O–H 1.20", "O–H 1.03", "O–H 1.51"]}]}, "starts_in_the_search": 9119, "doubts": ["Some of these results are doubtful; see the notes after them."], "series": ["Si–NH₂, with NH₂ or OH on the centre, in which what changes is the number of OH groups on the centre", "Si–NH₂, with NH₂ or F on the centre, in which what changes is the number of F groups on the centre", "Si–NH₂, with NH₂ or NHSiH₃ on the centre, in which what changes is the number of NHSiH₃ groups on the centre", "Si(NH₂)₃ bound to N, in which what changes is the group that leaves", "Si(NH₂)₃–NH₂ with each etchant"], "structures_ang": {"the separate cluster": ["N -1.198 -1.166 0.421", "Si 0.000 -0.001 -0.001", "N 0.064 1.573 0.702", "N -0.334 0.322 -1.661", "N 1.466 -0.730 0.536", "H -1.166 -1.616 1.333", "H -2.162 -1.032 0.125", "H -0.646 2.262 0.464", "H 0.356 1.682 1.670", "H -0.529 -0.448 -2.296", "H 0.169 1.063 -2.143", "H 2.333 -0.197 0.517", "H 1.647 -1.711 0.332"], "the reactants' complex": ["N 1.906 1.179 -2.264", "Si 1.848 -0.131 -1.207", "N 0.553 -1.137 -1.732", "N 3.424 -0.681 -0.905", "N 1.271 0.284 0.486", "O -0.917 2.123 0.474", "O -1.939 0.200 -1.276", "O 0.035 -1.998 1.593", "O -2.309 1.114 2.593", "O -2.507 -1.132 1.015", "H 1.087 1.532 -2.752", "H 2.689 1.826 -2.294", "H 0.335 -1.956 -1.163", "H 0.568 -1.414 -2.714", "H 4.042 -0.917 -1.679", "H 3.644 -1.236 -0.080", "H 2.020 0.660 1.078", "H 0.869 -0.551 0.982", "H -0.823 3.087 0.454", "H 0.511 1.003 0.472", "H -1.439 1.907 1.289", "H -1.642 1.003 -0.794", "H -1.092 -0.253 -1.517", "H -0.914 -1.769 1.441", "H 0.121 -2.100 2.553", "H -3.174 1.512 2.772", "H -2.504 0.273 2.113", "H -3.272 -1.723 0.943", "H -2.392 -0.709 0.120"], "saddle 1": ["N 2.346 0.422 0.019", "Si 0.648 0.945 0.575", "N 0.217 -0.442 1.504", "N -0.153 0.983 -0.957", "N 1.054 2.450 1.259", "O -1.530 -2.139 0.029", "O -0.051 -1.474 -2.284", "O 2.307 -2.177 -1.108", "O -1.704 1.577 1.487", "O -3.441 -0.203 0.340", "H 2.363 -0.557 -0.359", "H 3.041 0.459 0.775", "H 0.983 -1.047 1.803", "H -0.396 -0.271 2.300", "H -1.170 -2.083 -0.879", "H -1.171 1.041 -0.913", "H -0.207 -1.386 -3.236", "H 0.337 3.038 1.676", "H -0.884 -1.601 0.557", "H 1.941 2.564 1.748", "H 1.463 -2.048 -1.606", "H -3.752 0.093 -0.529", "H -0.062 -0.548 -1.908", "H 2.708 1.029 -0.728", "H 2.113 -2.869 -0.458", "H 0.172 1.723 -1.583", "H -1.975 2.475 1.245", "H -2.809 -0.944 0.151", "H -2.389 0.986 1.081"], "intermediate 1": ["N 2.657 0.047 0.041", "Si 0.762 0.415 0.487", "N 0.647 -1.102 1.351", "N 0.386 0.359 -1.227", "N 1.194 1.895 1.242", "O -0.848 -3.000 -0.090", "O 0.301 -2.148 -2.475", "O -2.007 3.072 0.158", "O -1.050 0.734 0.921", "O -2.756 -1.117 0.247", "H 3.073 0.774 -0.550", "H 2.766 -0.836 -0.469", "H 1.515 -1.561 1.624", "H 0.031 -1.089 2.164", "H -0.525 -2.869 -1.010", "H -0.519 0.748 -1.492", "H -0.277 -2.032 -3.245", "H 0.549 2.404 1.839", "H -0.258 -2.388 0.433", "H 2.156 2.174 1.410", "H -1.301 3.738 0.120", "H -3.201 -0.915 -0.590", "H 0.330 -1.250 -2.035", "H 3.253 -0.022 0.873", "H -2.659 3.438 0.777", "H 1.086 0.760 -1.851", "H -1.420 1.627 0.650", "H -2.153 -1.886 0.051", "H -1.731 0.031 0.645"], "saddle 2": ["N 2.750 0.393 0.531", "Si 0.807 0.861 0.783", "N 0.610 -0.599 1.740", "N 0.609 0.691 -0.960", "N 1.274 2.374 1.461", "O -0.990 -2.511 0.494", "O -2.785 -0.496 -2.301", "O -0.314 -1.657 -2.069", "O -0.972 1.216 1.024", "O -2.620 -0.430 0.358", "H 2.874 -0.523 0.087", "H 3.260 0.356 1.419", "H 1.450 -1.048 2.103", "H -0.049 -0.503 2.513", "H -0.736 -2.465 -0.453", "H -0.180 1.214 -1.341", "H -1.899 -0.927 -2.395", "H 0.616 2.957 1.970", "H -0.328 -1.903 0.935", "H 2.235 2.642 1.648", "H 0.119 -0.847 -1.654", "H -2.763 -0.354 -0.632", "H -2.707 0.353 -2.762", "H 3.248 1.068 -0.059", "H 0.282 -1.957 -2.771", "H 1.422 0.906 -1.537", "H -1.265 2.093 0.735", "H -2.122 -1.302 0.461", "H -1.825 0.396 0.673"], "intermediate 2": ["N 2.740 0.371 0.521", "Si 0.774 0.887 0.792", "N 0.596 -0.587 1.745", "N 0.604 0.716 -0.959", "N 1.316 2.380 1.465", "O -1.005 -2.452 0.493", "O -2.777 -0.528 -2.263", "O -0.293 -1.633 -2.060", "O -0.957 1.246 1.036", "O -2.638 -0.484 0.331", "H 2.840 -0.546 0.074", "H 3.255 0.320 1.405", "H 1.441 -1.023 2.112", "H -0.061 -0.489 2.520", "H -0.724 -2.431 -0.450", "H -0.183 1.240 -1.344", "H -1.881 -0.935 -2.380", "H 0.683 2.985 1.980", "H -0.329 -1.858 0.944", "H 2.287 2.615 1.644", "H 0.131 -0.814 -1.647", "H -2.770 -0.404 -0.676", "H -2.734 0.331 -2.711", "H 3.246 1.037 -0.070", "H 0.305 -1.929 -2.762", "H 1.422 0.939 -1.526", "H -1.237 2.120 0.727", "H -2.085 -1.351 0.438", "H -1.968 0.278 0.619"], "saddle 3": ["N 2.719 0.346 0.484", "Si 0.758 0.905 0.805", "N 0.577 -0.599 1.733", "N 0.569 0.757 -0.947", "N 1.363 2.356 1.511", "O -1.046 -2.300 0.474", "O -2.779 -0.586 -2.345", "O -0.251 -1.631 -2.009", "O -0.945 1.280 1.087", "O -2.687 -0.525 0.327", "H 2.791 -0.563 0.018", "H 3.253 0.270 1.355", "H 1.428 -1.054 2.059", "H -0.029 -0.477 2.547", "H -0.717 -2.316 -0.462", "H -0.234 1.267 -1.314", "H -1.872 -0.972 -2.412", "H 0.756 2.984 2.029", "H -0.337 -1.727 0.965", "H 2.344 2.572 1.656", "H 0.149 -0.784 -1.623", "H -2.820 -0.427 -0.661", "H -2.735 0.257 -2.821", "H 3.226 1.013 -0.106", "H 0.395 -1.984 -2.638", "H 1.376 1.003 -1.521", "H -1.217 2.160 0.787", "H -1.952 -1.463 0.412", "H -2.082 0.239 0.610"], "intermediate 3": ["N 1.700 -0.794 0.941", "Si -0.188 -1.157 0.461", "N 0.241 -0.995 -1.237", "N -2.057 -1.453 -0.038", "N -0.130 -2.647 1.309", "O 2.147 2.002 -0.171", "O -2.790 1.080 -1.400", "O 1.020 2.093 2.309", "O -0.707 0.231 1.217", "O -0.057 1.673 -1.809", "H 2.035 0.095 0.539", "H 2.340 -1.526 0.618", "H 1.206 -1.201 -1.496", "H -0.363 -1.461 -1.913", "H -2.414 -0.638 -0.569", "H -2.216 -2.289 -0.609", "H -0.914 -3.289 1.378", "H 0.692 -3.001 1.788", "H 1.404 2.020 -0.822", "H 2.836 2.580 -0.531", "H -2.655 -1.544 0.789", "H -1.879 1.392 -1.603", "H -3.232 1.027 -2.261", "H 1.484 2.243 1.450", "H 0.536 2.914 2.484", "H -0.074 0.854 1.642", "H 1.835 -0.722 1.955", "H 0.130 1.830 -2.748", "H 0.072 0.682 -1.671"], "intermediate 4": ["N -2.096 -0.390 1.609", "Si -0.157 -0.249 1.275", "N -0.184 -1.801 0.470", "N 0.132 -0.025 2.949", "N 1.769 -0.092 0.899", "O -2.235 0.819 -1.820", "O -0.519 1.073 0.315", "O -0.438 -1.296 -2.306", "O 1.980 -0.080 -2.106", "O 1.372 2.393 -1.148", "H -2.469 0.473 2.017", "H -2.350 -1.152 2.245", "H -0.943 -2.443 0.693", "H 0.683 -2.338 0.444", "H 1.055 0.089 3.357", "H -0.593 -0.040 3.660", "H 1.982 -0.179 -0.108", "H 2.150 0.811 1.198", "H -2.163 1.628 -2.349", "H -2.620 -0.543 0.741", "H -1.673 0.982 -1.024", "H 0.196 1.574 -0.150", "H 2.319 -0.809 1.383", "H -0.394 -1.526 -1.339", "H -1.097 -0.568 -2.330", "H 1.122 -0.541 -2.307", "H 2.592 -0.317 -2.818", "H 0.929 2.961 -1.796", "H 1.649 1.588 -1.650"], "saddle 4": ["N -1.433 0.745 -2.104", "Si -0.564 -0.004 -0.870", "N 0.092 1.253 0.313", "N 0.675 -1.177 -1.080", "N 1.437 1.374 -2.337", "O 0.998 -0.163 2.642", "O -1.076 -1.902 2.322", "O 2.753 -1.152 0.861", "O -1.738 -0.709 0.040", "O -3.706 1.046 1.002", "H 2.395 1.299 -1.985", "H -1.024 1.213 -2.903", "H 0.903 1.754 -0.063", "H 0.385 0.828 1.221", "H 1.284 -1.085 -1.891", "H 0.345 -2.142 -1.019", "H 1.266 2.372 -2.484", "H 1.448 0.952 -3.269", "H -4.031 1.526 0.225", "H 1.361 0.216 3.456", "H -2.425 0.550 -2.216", "H -0.724 -2.801 2.238", "H -0.301 -1.340 2.568", "H 1.763 -0.552 2.140", "H 3.039 -2.070 0.980", "H -1.494 -1.217 0.866", "H 2.038 -1.191 0.171", "H -0.621 1.961 0.531", "H -3.044 0.416 0.641"], "the products' complex": ["N -0.207 1.681 1.576", "Si -0.994 0.020 0.792", "N -1.785 -1.583 0.054", "N -1.525 0.969 -0.565", "N 2.787 0.350 1.617", "O -1.951 -0.208 2.141", "O -0.827 -2.211 -2.653", "O 0.619 1.404 -2.401", "O 0.483 -0.716 0.759", "O 1.543 -1.141 -1.790", "H 0.270 1.511 2.467", "H 0.489 2.107 0.955", "H -1.554 -2.394 0.636", "H -2.808 -1.534 0.023", "H -1.735 1.956 -0.420", "H -0.120 1.276 -1.749", "H 1.227 -1.107 -0.859", "H 2.819 0.617 2.604", "H -1.903 0.425 2.871", "H 0.088 -1.902 -2.432", "H -2.230 0.577 -1.189", "H -1.464 -1.812 -0.906", "H 3.520 -0.350 1.482", "H -0.739 -3.159 -2.828", "H 1.144 2.135 -2.041", "H 3.070 1.175 1.082", "H -0.909 2.407 1.761", "H 1.326 -0.267 1.118", "H 1.368 -0.223 -2.104"], "intermediate 5": ["N 0.372 -1.495 -0.372", "Si 1.278 0.008 -0.604", "N 0.399 1.545 -0.516", "N 2.886 -0.040 -1.234", "N 0.612 -0.087 -2.567", "O -0.068 -0.322 3.015", "O -2.131 1.950 0.406", "O 1.741 0.024 1.091", "O -2.300 -1.697 0.056", "O -2.386 -0.036 1.967", "H 0.426 -2.151 -1.151", "H 0.676 -2.001 0.461", "H 0.767 2.163 0.209", "H 0.357 2.091 -1.377", "H 3.691 0.037 -0.619", "H 3.135 0.119 -2.205", "H -0.411 -0.085 -2.620", "H 0.927 -0.934 -3.049", "H 0.128 0.322 3.713", "H -1.467 -0.127 2.426", "H 2.291 0.776 1.353", "H -2.765 1.876 -0.324", "H -1.223 1.734 0.005", "H 0.622 -0.171 2.303", "H 0.934 0.702 -3.136", "H -2.433 -2.633 0.269", "H -1.307 -1.597 -0.140", "H -2.332 0.820 1.384", "H -2.419 -0.790 1.258"], "saddle 5": ["N 1.841 0.520 -0.479", "Si 0.441 -0.100 -1.383", "N -0.757 -0.958 -0.411", "N 0.442 -0.096 -3.106", "N 1.443 -1.898 -1.474", "O 1.065 0.917 2.062", "O -0.459 1.415 -1.221", "O -0.845 2.162 1.247", "O -0.084 -1.495 2.220", "O -3.006 0.819 2.072", "H 2.039 1.503 -0.677", "H 2.724 0.015 -0.557", "H -1.646 -0.465 -0.325", "H -0.966 -1.913 -0.701", "H 0.823 -0.828 -3.697", "H -0.110 0.572 -3.635", "H 0.892 -2.635 -1.925", "H 1.688 -2.250 -0.543", "H 1.461 0.721 1.132", "H 2.320 -1.832 -2.000", "H 0.676 0.036 2.324", "H -0.759 1.929 0.260", "H -0.087 2.163 -1.709", "H -1.671 1.699 1.569", "H 0.075 1.590 1.726", "H -0.912 -1.567 2.718", "H -0.357 -1.320 1.266", "H -2.711 0.013 2.526", "H -3.557 1.282 2.723"]}, "notes_on_the_results": {"doubts": ["For intermediate 1: a further imaginary mode of 102i cm⁻¹ remained, though it was pushed along that mode and relaxed again."]}, "run_times": ["search by a learned potential (OrbMol-v2) plus a model of solvation (29 atoms): 1,095 s on 32 vCPUs (AMD EPYC).", "convergence of saddles, with the descents to their ends, by B3LYP-D4 in C-PCM water, in PySCF, 11 runs (29 atoms): 319 to 753 s each on 8 vCPUs (AMD EPYC, Intel Xeon).", "relaxation of the lowest candidates by B3LYP-D4 in C-PCM water, in PySCF, 9 runs (29 atoms): 39 to 422 s each on 8 vCPUs (AMD EPYC, Intel Xeon).", "vibrations by B3LYP-D4 in C-PCM water, in PySCF, 12 runs (29 atoms): 715 to 1,328 s each on 16 vCPUs (AMD EPYC, Intel Xeon).", "def2-TZVPD single points in PySCF, in four functionals in SMD water, and in ωB97M-V also in C-PCM and a vacuum, 21 runs (3 to 29 atoms): 14 to 1,584 s each on 4 vCPUs (AMD EPYC, Intel Xeon).", "search by a learned potential (OrbMol-v2) plus a model of solvation, 3 runs (12 to 16 atoms): 99 to 562 s each on 16 vCPUs (AMD EPYC).", "relaxation of the lowest candidates by B3LYP-D4 in C-PCM water, in PySCF, 5 runs (3 to 16 atoms): 17 to 146 s each on 4 vCPUs (AMD EPYC, Intel Xeon).", "vibrations by B3LYP-D4 in C-PCM water, in PySCF, 5 runs (3 to 16 atoms): 7 to 362 s each on 4 vCPUs (AMD EPYC).", "search by a learned potential (OrbMol-v2) plus a model of solvation, 2 runs (3 to 4 atoms): 10 to 14 s each on 4 vCPUs (AMD EPYC)."]}